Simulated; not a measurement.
{"formula": "CuBSe2", "space_group": "I-42d", "property": "Bader charges", "method": {"name": "r²SCAN, with Bader's analysis of the density", "program": "our DFT code", "known_error": "In our tests on over 100 crystals, our DFT code's and VASP's mean charges of an element differed by 0.01 e in the median, and by about 0.3 e at most, in perchlorates, where our DFT code's match a calculation with all the electrons."}, "notes": ["A Bader charge is not an oxidation state: in a salt it's usually smaller, and in an alloy it also counts how the atoms share the space.", "Our own script averages the atoms' charges, and gives any maximum of the density on a bond between two like atoms of a non-metal or metalloid to those atoms.", "The remaining notes are on the crystal's structure and ground state.", "r²SCAN puts Cu's and Ag's filled d levels too high, so such a compound's gap is typically 0.6 to 1.1 eV too narrow, and can close."], "structure": {"cell": {"a": 5.287, "c": 9.67}, "sites": [["Cu", "4a", 0, 0, 0], ["B", "4b", 0, 0, 0.5], ["Se", "8d", 0.2964, 0.25, 0.125]], "relaxed_in": "r²SCAN", "starting_structure": "a calculated one from the Materials Project"}, "values": {"mean_charges_e": {"Cu": 0.41, "B": 0.78, "Se": -0.59}, "mean_basin_volumes_Å3": {"Cu": 14.1, "B": 7.1, "Se": 23.2}}, "ground_state": {"method": "r²SCAN", "program": "our DFT code", "energy_above_hull_meV_per_atom": 42, "magnetic_order": "none"}, "run_times": {"this_property": ["Our DFT code, r²SCAN single point with Bader charges (8 atoms, 288 k-points): 9 s on 4 vCPUs (AMD EPYC)."]}}